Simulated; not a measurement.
{"formula": "AgCrP2O7", "space_group": "P2_1/c", "property": "electric field gradients and quadrupole couplings", "method": {"name": "r²SCAN+U (U = 1 eV on Cr)", "program": "dft", "known_error": "In our tests on 74 crystals, none a known magnet or with a U, 83 quadrupole couplings lay typically 10% from the measured ones, but small ones can be far off, and in four salts with nearly degenerate d orbitals Fe's Mössbauer splittings were mostly 1.6 to 3 times too large."}, "notes": ["The gradients are for atoms at rest. Vzz is the tensor's principal value of largest size. A coupling is the size of eQVzz/h, for the isotope's tabulated quadrupole moment Q (Stone, IAEA, INDC(NDS)-0833, 2021). A site's number counts its element's sites in the structure's order.", "The gradients are those of the magnetic state, whose order, uneven filling of the orbitals or slight distortion can give a site a gradient or an asymmetry that the structure's symmetry forbids. Where it makes a site's atoms differ, the largest is given. An NQR line leaves out the hyperfine field of that order, which would split it.", "The remaining notes are on the crystal's structure and ground state.", "In our tests on oxides, the gap in r²SCAN with a U missed measured ones by 0.5 eV on average, and was about as often too wide as too narrow.", "r²SCAN+U can choose the wrong magnetic order, or give one to a crystal that really has none."], "caution": "Some of these results are doubtful; see the notes after them.", "structure": {"cell": {"a": 7.323, "b": 7.949, "c": 9.504, "beta": 111.84}, "sites": [["Ag", "4e", 0.2007, 0.0282, 0.1847], ["Cr", "4e", 0.2402, 0.0057, 0.7506], ["P", "4e", 0.1749, 0.7067, 0.9533], ["P", "4e", 0.4233, 0.2468, 0.0443], ["O", "4e", 0.0348, 0.584, 0.8445], ["O", "4e", 0.1443, 0.6099, 0.3989], ["O", "4e", 0.1846, 0.6967, 0.1153], ["O", "4e", 0.307, 0.2076, 0.8791], ["O", "4e", 0.3124, 0.1325, 0.6044], ["O", "4e", 0.383, 0.6518, 0.9467], ["O", "4e", 0.4918, 0.0884, 0.1422]], "relaxed_in": "r²SCAN+U (U = 1 eV on Cr)", "starting_structure": "a guess, made by putting other elements into another crystal's structure, and relaxing or resizing it with learned potentials"}, "values": {"sites": {"Ag": {"Vzz_1e21_V_per_m2": -7.79, "asymmetry": 0.33}, "Cr": {"Vzz_1e21_V_per_m2": -0.75, "asymmetry": 0.35, "isotope": "53Cr", "quadrupole_coupling_size_MHz": 2.7, "highest_NQR_line_MHz": 1.38}, "P1": {"Vzz_1e21_V_per_m2": 5.64, "asymmetry": 0.18}, "P2": {"Vzz_1e21_V_per_m2": 5.34, "asymmetry": 0.3}, "O1": {"Vzz_1e21_V_per_m2": 10.0, "asymmetry": 0.47, "Vzz_axis": "towards a neighbouring P", "isotope": "17O", "quadrupole_coupling_size_MHz": 6.2, "highest_NQR_line_MHz": 1.79}, "O2": {"Vzz_1e21_V_per_m2": 8.61, "asymmetry": 0.61, "Vzz_axis": "towards a neighbouring P", "isotope": "17O", "quadrupole_coupling_size_MHz": 5.33, "highest_NQR_line_MHz": 1.5}, "O3": {"Vzz_1e21_V_per_m2": 9.3, "asymmetry": 0.51, "Vzz_axis": "towards a neighbouring P", "isotope": "17O", "quadrupole_coupling_size_MHz": 5.76, "highest_NQR_line_MHz": 1.65}, "O4": {"Vzz_1e21_V_per_m2": 9.66, "asymmetry": 0.41, "Vzz_axis": "towards a neighbouring P", "isotope": "17O", "quadrupole_coupling_size_MHz": 5.98, "highest_NQR_line_MHz": 1.74}, "O5": {"Vzz_1e21_V_per_m2": 10.9, "asymmetry": 0.12, "Vzz_axis": "towards a neighbouring P", "isotope": "17O", "quadrupole_coupling_size_MHz": 6.72, "highest_NQR_line_MHz": 2.01}, "O6": {"Vzz_1e21_V_per_m2": 13.4, "asymmetry": 0.38, "Vzz_axis": "at 23° to its shortest bond (to P)", "isotope": "17O", "quadrupole_coupling_size_MHz": 8.28, "highest_NQR_line_MHz": 2.42}, "O7": {"Vzz_1e21_V_per_m2": 9.16, "asymmetry": 0.91, "Vzz_axis": "towards a neighbouring P", "isotope": "17O", "quadrupole_coupling_size_MHz": 5.67, "highest_NQR_line_MHz": 1.52}}}, "ground_state": {"method": "r²SCAN+U", "program": "dft", "energy_above_hull_meV_per_atom": 0, "magnetic_order": "antiferromagnetic"}, "notes_on_the_results": {"notes": ["By Löwdin's projections, O1's p orbital along the axis of Vzz holds 1.55 electrons, and the two across it 1.79 each on average; O5's p orbital along the axis of Vzz holds 1.54 electrons, and the two across it 1.79 each on average; O6's p orbital along the axis of Vzz holds 1.48 electrons, and the two across it 1.81 each on average. These counts move charge from anions to cations, so they compare only between sites with like neighbours, and to about 0.03 electron. In our tests such counts followed large changes of a gradient, but not always those of about 10%.", "Where the asymmetry is near 1, Vzz's sign and axis say little."]}, "run_times": {"this_property": ["r²SCAN+U single point with electric field gradients (44 atoms, 80 k-points, spin-polarised): 99 s on 16 vCPUs (AMD EPYC).", "r²SCAN+U single point (44 atoms, 80 k-points, spin-polarised): 2.4 min on 16 vCPUs (AMD EPYC).", "Together these used 64 vCPU-minutes."]}}